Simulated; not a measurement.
{"series": "Binding of C₃H₂O₄²⁻, to give Y(III) with n × malonate, at a net charge of +3 − 2n", "what_changes": "the number of ligands, n", "about": "These values are gathered from the members' own records, and the series may have further members that aren't given here. A pair of members is compared in the methods that have both. The methods disagree on it if two put it in opposite orders, each by more than any stated margin, and it's otherwise too close to tell if one is within that margin. Signs are counted likewise. A percentage is null where the mean size is within the margin. Agreement between methods doesn't show that they're right.", "quantities": [{"quantity": "log₁₀ K of binding, with 12 outer waters", "methods_and_checks": ["Single points in def2-TZVPD and SMD water, with any CCSD(T) in a local approximation (DLPNO) and near its basis limit, on B3LYP-D4's structures and vibrations of the lowest forms that a learned potential proposed, at 25 °C. Any CCSD(T) has ωB97M-V's outer waters. All methods share their arrangements, which scatter by about 6 kJ/mol a solute, so small differences between members may be chance. Against 553 binding constants that were measured, or follow from measured constants, ωB97M-V's values with 12 outer waters were 2.5 powers of ten off on average (50% of their mean size), with a mean error of +1.8. The other methods' average misses were: PBE0-D3(BJ) 3.3, r²SCAN-D4 2.9, CCSD(T) 2.5 (on 131). Between like-charged cases that differ only in the ion or the ligand, the 2741 changes were off by 67% of their measured mean size, and 92% of the 1754 of a power of ten or more had the right sign. Within one oxidation state, the 2708 changes were off by 67% of their measured mean size, and 92% of the 1736 of a power of ten or more had the right sign. The check of ωB97M-V, whose marks were 2 powers of ten, 50% and 85%, was missed."], "members": [{"member": "n = 1", "note": "[Y(H₂O)₈]³⁺ + C₃H₂O₄²⁻ ⇌ [Y(C₃H₂O₄)(H₂O)₅]⁺ + 3 H₂O.", "ωB97M-V": 7.7, "PBE0-D3(BJ)": 11.6, "r²SCAN-D4": 8.9, "CCSD(T)": 10.3}, {"member": "n = 2", "note": "[Y(C₃H₂O₄)(H₂O)₅]⁺ + C₃H₂O₄²⁻ ⇌ [Y(C₃H₂O₄)₂(H₂O)₅]⁻.", "ωB97M-V": 3.4, "PBE0-D3(BJ)": 1.8, "r²SCAN-D4": 3.3}], "agreement": {"margin": 0.5, "all methods": {"on_each_member's_sign": {"agree": 2, "disagree": 0}, "on_each_pair's_order": {"agree": 1, "disagree": 0}}, "PBE0-D3(BJ) against ωB97M-V": {"on_each_member's_sign": {"agree": 2, "disagree": 0}, "on_each_pair's_order": {"agree": 1, "disagree": 0}, "mean_difference": 1.15, "mean_absolute_difference_as_percent_of_the_mean_size": 49.5, "mean_absolute_difference_in_changes_between_members_as_percent_of_their_mean_size": 127.9}, "r²SCAN-D4 against ωB97M-V": {"on_each_member's_sign": {"agree": 2, "disagree": 0}, "on_each_pair's_order": {"agree": 1, "disagree": 0}, "mean_difference": 0.55, "mean_absolute_difference_as_percent_of_the_mean_size": 11.7, "mean_absolute_difference_in_changes_between_members_as_percent_of_their_mean_size": 30.2}}}, {"quantity": "log₁₀ K of binding, with no outer waters", "methods_and_checks": ["Single points in def2-TZVPD and SMD water, with any CCSD(T) in a local approximation (DLPNO) and near its basis limit, on B3LYP-D4's structures and vibrations of the lowest forms that a learned potential proposed, at 25 °C. Each species' form was chosen by ωB97M-V, allowing for outer waters, and so needn't be its lowest without them, or in another method. Against 553 binding constants that were measured, or follow from measured constants, ωB97M-V's values with no outer waters were 9.3 powers of ten off on average (185% of their mean size), with a mean error of +9.3. The other methods' average misses were: PBE0-D3(BJ) 10.0, r²SCAN-D4 10.1, LC-ωPBE-D3(BJ) 10.4, CCSD(T) 9.1 (on 188). Between like-charged cases that differ only in the ion or the ligand, the 2741 changes were off by 121% of their measured mean size, and 93% of the 1754 of a power of ten or more had the right sign. Within one oxidation state, the 2708 changes were off by 120% of their measured mean size, and 93% of the 1736 of a power of ten or more had the right sign. The check of ωB97M-V, whose marks were 2 powers of ten, 50% and 85%, was missed."], "members": [{"member": "n = 1", "note": "[Y(H₂O)₈]³⁺ + C₃H₂O₄²⁻ ⇌ [Y(C₃H₂O₄)(H₂O)₅]⁺ + 3 H₂O.", "ωB97M-V": 14.6, "PBE0-D3(BJ)": 16.0, "r²SCAN-D4": 14.6, "LC-ωPBE-D3(BJ)": 15.9, "CCSD(T)": 17.3}, {"member": "n = 2", "note": "[Y(C₃H₂O₄)(H₂O)₅]⁺ + C₃H₂O₄²⁻ ⇌ [Y(C₃H₂O₄)₂(H₂O)₅]⁻.", "ωB97M-V": 9.1, "PBE0-D3(BJ)": 8.6, "r²SCAN-D4": 10.7, "LC-ωPBE-D3(BJ)": 7.5}], "agreement": {"margin": 0.5, "all methods": {"on_each_member's_sign": {"agree": 2, "disagree": 0}, "on_each_pair's_order": {"agree": 1, "disagree": 0}}, "PBE0-D3(BJ) against ωB97M-V": {"on_each_member's_sign": {"agree": 2, "disagree": 0}, "on_each_pair's_order": {"agree": 1, "disagree": 0}, "mean_difference": 0.45, "mean_absolute_difference_as_percent_of_the_mean_size": 8.0, "mean_absolute_difference_in_changes_between_members_as_percent_of_their_mean_size": 34.5}, "r²SCAN-D4 against ωB97M-V": {"on_each_member's_sign": {"agree": 2, "disagree": 0}, "on_each_pair's_order": {"agree": 1, "disagree": 0}, "mean_difference": 0.8, "mean_absolute_difference_as_percent_of_the_mean_size": 6.8, "mean_absolute_difference_in_changes_between_members_as_percent_of_their_mean_size": 29.1}, "LC-ωPBE-D3(BJ) against ωB97M-V": {"on_each_member's_sign": {"agree": 2, "disagree": 0}, "on_each_pair's_order": {"agree": 1, "disagree": 0}, "mean_difference": -0.15, "mean_absolute_difference_as_percent_of_the_mean_size": 12.2, "mean_absolute_difference_in_changes_between_members_as_percent_of_their_mean_size": 52.7}}}, {"quantity": "the product's shortest bond from the centre to that ligand, in Å", "methods_and_checks": ["B3LYP-D4 in C-PCM water, with no outer waters. Each species' form was chosen by ωB97M-V, allowing for outer waters, and so needn't be its lowest without them, or in another method."], "members": [{"member": "n = 1", "note": "In [Y(C₃H₂O₄)(H₂O)₅]⁺.", "B3LYP-D4": 2.247}, {"member": "n = 2", "note": "In [Y(C₃H₂O₄)₂(H₂O)₅]⁻.", "B3LYP-D4": 2.294}]}]}